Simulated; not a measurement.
{"formula": "SrAu2S2", "space_group": "I4_1/amd", "property": "electric field gradients and quadrupole couplings", "method": {"name": "r²SCAN+rVV10", "program": "dft", "known_error": "These runs use's own PAW data, which differ from the ground state's."}, "notes": ["The gradients are for atoms at rest. Vzz is the tensor's principal value of largest size. A coupling is the size of eQVzz/h, for the isotope's tabulated quadrupole moment Q (Stone, IAEA, INDC(NDS)-0833, 2021).", "Spin–orbit coupling is left out, which can move the gradients at and beside Au. In our tests it moved some heavy elements' by next to nothing, and Bi's in Bi₂Se₃ by over half.", "The remaining notes are on the crystal's structure and ground state.", "The gap in r²SCAN+rVV10 is typically 20 to 30% too narrow, by our tests.", "With spin–orbit coupling a gap in r²SCAN+rVV10 is usually too narrow, so it needn't be nearer the real one than the gap without."], "structure": {"origin_choice": 2, "cell": {"a": 6.139, "c": 12.59}, "sites": [["Sr", "4a", 0, 0.75, 0.125], ["Au", "8d", 0, 0, 0.5], ["S", "8e", 0, 0.25, 0.1123]], "relaxed_in": "r²SCAN+rVV10", "starting_structure": "a calculated one, made by putting other elements into a structure from the Materials Project or the Crystallography Open Database and relaxing it with the learned potential PET-OMat"}, "values": {"sites": {"Sr": {"Vzz_1e21_V_per_m2": 0.42, "asymmetry": 0.0, "isotope": "87Sr", "quadrupole_coupling_size_MHz": 3.07, "highest_NQR_line_MHz": 0.511}, "Au": {"Vzz_1e21_V_per_m2": -48.4, "asymmetry": 0.34, "Vzz_axis": "towards a neighbouring S", "isotope": "197Au", "quadrupole_coupling_size_MHz": 640, "highest_NQR_line_MHz": 326}, "S": {"Vzz_1e21_V_per_m2": -8.66, "asymmetry": 0.16, "isotope": "33S", "quadrupole_coupling_size_MHz": 14.5, "highest_NQR_line_MHz": 7.29}}}, "ground_state": {"method": "r²SCAN+rVV10", "program": "dft", "energy_above_hull_meV_per_atom": 6, "magnetic_order": "none"}, "notes_on_the_results": {"notes": ["By Löwdin's projections in the DFT code, Au's d orbitals hold 9.68 electrons, and dxy + dx²−y² − (dxz + dyz)/2 − dz² is +0.23, with z along the axis of Vzz. These counts move charge from anions to cations, so they compare only between sites with like neighbours, and to about 0.03 electron. A positive imbalance makes Vzz more positive, but uneven p orbitals, which aren't counted, often outweigh it.", "The gradient at Au is less sure than the known error says. Those of linear gold(I) were 11 to 38% too small, and those of square-planar gold(III) up to 1.9 mm/s off, most of all where the measured one is near zero."]}, "run_times": {"this_property": ["r²SCAN+rVV10 single point with electric field gradients (10 atoms, 144 k-points): 17 s on 4 vCPUs (Intel Xeon).", "r²SCAN+rVV10 single point (10 atoms, 144 k-points): 21 s on 4 vCPUs (AMD EPYC).", "Together these used 2.5 vCPU-minutes."]}}